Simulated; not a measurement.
{"what": "Modifying a surface, as before an etch: O replaced by 2 F, on fluorinated bixbyite In₂O₃(111), with 3.4 bridging F per nm²", "coverage": "4 exchanges in the cell, which is 2.3 per nm², or 4 for each (1×1) cell of the unreconstructed face", "series": "The coverage changes, through 1, 2, 3, 4 and 6 in the cell.", "method": "Plane-wave PAW DFT in our DFT code, with a smooth cutoff centred on 570 eV, a Γ-centred 2×2 mesh, a dipole correction, and Gaussian smearing of 0.02 eV, extrapolated to zero. Slabs and gases were relaxed in r²SCAN+rVV10. RPBE, rev-vdW-DF2 and HSE06 are single points on the r²SCAN+rVV10 structures and lattice, and of those only rev-vdW-DF2 has dispersion. The cell keeps the untreated lattice, so a modified layer can be strained. Energies have no zero-point, thermal or spin–orbit terms, and none is a barrier. Each slab's energy had a search for lower electronic states, spin-polarised ones included (a lighter one in HSE06). Each gas is the lowest of a few shapes, in each functional's own lowest spin, which needn't be the measured ground state.", "starting_surface": "In₄₈F₁₂O₆₆, over 177.7 Å². The slab was cut from the bulk crystal, with 3 trilayers, of which the lowest is held. Some of the top layer's O were each exchanged for two F, at places that were sought with the learned potential PET-MAD and ranked in r²SCAN+rVV10. Its back has the same ending, which is held too.", "search": "Basin hopping with short anneals, on the learned potentials PET-MAD-XS and PET-MAD-S (1.6), which have no spin, tried 7,495 structures, with the added atoms on the surface, in its bonds and beneath it. From the lowest, 200 more were tried on another learned potential. The surface's own atoms could move, but none was added or lost beyond the exchange, which fixes only the net composition. A structure didn't count if a molecule had come off, if two like added atoms had bonded, if one lay among the held atoms, or if it stood over 6 Å above the starting top. DFT calculated 20 of them and relaxed 19, with PET-MAD-S choosing the optimiser's steps. The lowest in this cell needn't be the real surface's form, nor one that it can reach.", "known_errors": "This surface's values haven't been checked against measurements. On elemental metals, r²SCAN+rVV10 overbound 14 measured adatoms by a mean 12% of their bonds (0.41 eV), and RPBE erred by 5%. Against nine measured enthalpies of reactions among main-group gases, the bare electronic energies were off by a mean 2% (0.16 eV) in r²SCAN+rVV10, 8% in RPBE, 5% in rev-vdW-DF2 and 2% in HSE06. Against four of tungsten's fluorides, which also lack spin–orbit coupling, r²SCAN+rVV10 overbound by a mean 7% (0.9 eV). Removal energies haven't been checked against measurements, and aren't etch rates. They can jump by several eV between coverages, with how well the hole heals. Of about 1,600 whose remaining atoms another calculation also reached, a fifth were over 10% lower with the rest in its lowest known form. RPBE's removal energies can be far below the others'. In one test each on Si, TiN and HfO₂, relaxing the slabs in RPBE at its own volume raised them by 1, 5 and 19% (up to 0.65 eV), which closed under a fifth of that difference. A second search, twice as hard and from another seed, ended over 0.05 eV a cell above or below the first in 3 of 78 plain overlayers, and in 33 of 76 rebuilt layers. Those 33 differed by a median 3% of the mean reaction energy (0.04 eV), and four by over 10%. On the same structures and one k-point, VASP differed from our DFT code by a mean 0.7% in both 173 reaction energies (0.01 eV) and 100 removal energies (0.03 eV). Lower structures can still have been missed. A rebuilt layer's shift of levels depends on the structure that its search ended in, which all the methods share. In 76 such layers a second search moved it by a mean 22% (0.24 eV) in r²SCAN+rVV10, and by up to 2 eV, with a change of sign. It moved 78 plain overlayers' shifts by a mean 4%, and seven of those by 0.05 to 0.5 eV.", "lowest_structure_in_r²SCAN+rVV10": "Back bonds broken in the cell, besides those of the atoms that were exchanged: 2 (1 of them to the starting surface's bridging OH, NHₓ or F). Added atoms that lie beneath a neighbour: 1. New bonds among the surface's own atoms: 2 In–F and 1 In–O.", "reaction_energies_eV (negative is downhill)": [{"reaction": "O(surface) + 2 HF(g) → 2 F(surface) + H₂O(g)", "mean_from_the_starting_surface": {"r²SCAN+rVV10": -1.56, "RPBE": -0.85, "rev-vdW-DF2": -1.19, "HSE06": -1.2}, "methods_on_its_sign": "they agree", "mean_from_3_to_4_in_the_cell": {"r²SCAN+rVV10": -1.49, "RPBE": -0.89, "rev-vdW-DF2": -1.17, "HSE06": -1.14}}, {"reaction": "O(surface) + F₂(g) → 2 F(surface) + 1/2 O₂(g)", "mean_from_the_starting_surface": {"r²SCAN+rVV10": -4.7, "RPBE": -3.89, "rev-vdW-DF2": -4.18, "HSE06": -4.4}, "methods_on_its_sign": "they agree"}], "taking_off_an_atom": {"about": "The energy to take one atom of the surface into the gas, alone or with ligands from within 5 Å. PET-MAD-S ranked up to 12 unlike atoms that have enough within that reach, mostly with only their own and the nearest others, and DFT relaxed what the easiest of those left behind. That had no further search, so each value is an upper bound on its reaction's energy in this cell. A lone atom was taken from a modified site. Bonds and moves are net changes, since a like atom can drop into the hole. Only these products were tried.", "from_this_surface": [{"leaves_as": "InF₃(g)", "its_unpaired_electrons_in_r²SCAN+rVV10": 0, "energy_eV": {"r²SCAN+rVV10": 5.81, "RPBE": 3.31, "rev-vdW-DF2": 4.85, "HSE06": 4.43}, "methods_on_the_sign": "they agree", "bonds_cut": {"In–O": 3, "In–F": 4}, "net_bonds_gained_by_the_rest": {"In–F": -1}, "its_ligands": "It had 3 of its 3 ligands already.", "atoms_tried": 12, "largest_move_of_the_rest_Å": 1.14}]}, "the_modified_layer": {"about": "All in r²SCAN+rVV10, as means over each group. For the surface's own atoms, two numbers are the values before and after the modification. Bonds are judged by distance. A back bond joins two of the starting surface's atoms, other than H and terminal groups, and counts as broken once it's 25% longer or another atom has gone into it. ICOHP (more negative for a stronger covalent bond, and not a bond energy) and the bond order ICOBI come from our DFT code's own, still provisional projection, and compare only between bonds of the same elements. Bader's charges are left out where their basins are in doubt. Löwdin's depend on the projection, and show only trends. The starting surface already has atoms like the added ones, so which count as added, here and in the structure, goes only by matching their places, and differs from the net change. That also counts any contact that has only slipped across our limit for a bond, with hardly a move.", "added_atoms": [{"atoms": "4 F, bonded to 2 In", "height_over_those_Å": 1.24, "Bader_charge_e": -0.76, "Löwdin_charge_e": -0.51, "F–In": {"length_Å": 2.182, "range_Å": [2.1, 2.28], "ICOHP_eV": -3.23, "ICOBI": 0.33}}, {"atoms": "3 F, bonded to 3 In", "height_over_those_Å": 0.34, "Bader_charge_e": -0.79, "Löwdin_charge_e": -0.48, "F–In": {"length_Å": 2.258, "range_Å": [2.08, 2.44], "ICOHP_eV": -2.52, "ICOBI": 0.24}}, {"atoms": "1 F, bonded to 2 In, with at least one of those over 0.6 Å above it", "height_over_those_Å": -0.64, "Bader_charge_e": -0.8, "Löwdin_charge_e": -0.5, "F–In": {"length_Å": 2.161, "range_Å": [2.13, 2.19], "ICOHP_eV": -3.02, "ICOBI": 0.27}}], "net_change_in_the_count_of_F_atoms, by_their_bonds_to_atoms_other_than_H": {"F with 2": 4, "F with 3": 4}, "lowest_and_highest_added_atom_over_the_starting_top_Å": [-3.87, 0.29], "mean_distance_to_the_nearest_like_added_atom_Å": {"F": 3.12}, "the_surface's_atoms": [{"atoms": "7 In, bonded to 1 F of the added atoms", "rise_Å": 0.05, "Bader_charge_e": [1.95, 2.0], "change_of_Löwdin_charge_e": 0.03, "back_bonds_an_atom": {"before": 5.7, "kept": 5.0, "lost_in_the_exchange": 0.7, "new": {"F": 0.1}}, "kept_back_bonds": {"to": "F, O", "length_Å": [2.184, 2.184], "ICOHP_eV": [-3.49, -3.51], "ICOBI": [0.415, 0.413]}}, {"atoms": "6 In, bonded to 2 F of the added atoms", "rise_Å": 0.04, "Bader_charge_e": [1.94, 2.03], "change_of_Löwdin_charge_e": 0.07, "back_bonds_an_atom": {"before": 5.5, "kept": 3.8, "broken": 0.3, "lost_in_the_exchange": 1.3, "new": {"O": 0.2}}, "kept_back_bonds": {"to": "F, O", "length_Å": [2.208, 2.172], "ICOHP_eV": [-3.33, -3.56], "ICOBI": [0.407, 0.43]}}], "broken_back_bonds_in_the_cell": 2}, "levels_eV": {"about": "The edges are the highest filled and lowest empty levels on the mesh, from the vacuum over the top face. The whole slab's are often states of its untreated back. They are a thin slab's, which may be surface states, and aren't the bulk's ionisation energy or electron affinity.", "edges": {"r²SCAN+rVV10": {"before": {"whole_slab": [-7.25, -5.48]}, "after": {"whole_slab": [-7.56, -5.72]}}, "HSE06": {"before": {"whole_slab": [-7.94, -5.2]}, "after": {"whole_slab": [-8.27, -5.46]}}}, "rise_of_the_vacuum_level_over_the_held_atoms'_potential": {"r²SCAN+rVV10": 0.31, "RPBE": 0.31, "rev-vdW-DF2": 0.3, "HSE06": 0.34}}, "other_structures": {"others_that_r²SCAN+rVV10_relaxed_to_within_0.01_to_0.2_eV_a_cell": 5, "some_with_other_sites_or_bonds (which needn't be the next lowest)": [{"r²SCAN+rVV10_energy_above_this_one_eV_a_cell": 0.35, "added_atoms": "6 F bonded to 2 In; 2 F bonded to 3 In. Broken bonds of the surface's own: 0. New ones: 1."}]}, "structure": {"about": "Relaxed in r²SCAN+rVV10, in Cartesian Å, and without its 31 deepest atoms.", "cell": [[14.324, 0.0, 0.0], [-7.162, 12.405, 0.0], [0.0, 0.0, 28.0]], "added": ["F 4.46 4.84 10.93", "F 9.25 5.76 10.54", "F 11.40 1.78 10.51", "F 0.38 7.89 10.41", "F 6.80 1.72 10.03", "F 10.46 3.81 9.23", "F 5.28 6.46 8.93", "F 3.75 6.56 6.77"], "others": ["F 1.89 11.68 10.58", "F 1.66 4.92 10.52", "F -3.70 8.88 10.51", "F 5.48 11.42 10.31", "F -5.56 11.48 10.30", "F 0.06 1.90 10.28", "O 7.00 8.36 10.02", "O 3.62 8.23 9.99", "O 3.66 1.93 9.90", "O -1.77 5.06 9.88", "O 7.06 4.32 9.77", "O -1.86 11.57 9.76", "In 3.33 6.14 9.69", "In 5.16 3.37 9.51", "In 10.84 0.04 9.48", "In 7.42 6.38 9.44", "In 8.78 9.37 9.42", "In 1.89 2.97 9.35", "In 0.15 12.16 9.33", "In 8.55 2.99 9.32", "In -3.45 6.22 9.27", "In -0.14 6.13 9.19", "In 14.29 0.01 9.15", "In 5.29 9.29 9.15", "In -1.67 3.08 9.13", "In 1.90 8.98 9.12", "In -1.99 9.59 9.12", "In -3.68 12.39 9.06", "O 0.25 10.15 8.74", "O -1.88 7.56 8.73", "O 9.11 1.02 8.71", "O 9.18 7.45 8.57", "O 3.39 4.31 8.52", "O 1.72 6.84 8.52", "O 3.56 10.60 8.50", "O 0.29 3.90 8.43", "O -3.98 10.31 8.37", "O 12.57 0.98 8.32", "O 7.12 10.49 8.30", "O 1.64 0.98 8.26", "O 5.59 3.05 7.44", "O 7.19 6.06 7.32", "O 8.78 3.28 7.29", "O 6.93 0.09 7.19", "O 10.84 5.89 7.11", "O 5.18 8.99 6.97", "O -1.94 3.37 6.95", "O 3.92 0.01 6.90", "O -0.33 6.23 6.82", "O -1.65 9.54 6.81", "O 1.85 9.02 6.80", "In 8.75 1.18 6.51", "In 0.23 10.46 6.49", "In 8.98 6.99 6.49", "In -2.04 7.40 6.49", "In 3.80 4.19 6.49", "In 1.65 6.95 6.41", "In 3.54 10.28 6.34", "In -0.03 4.16 6.32", "In 7.13 4.15 6.31", "In -3.57 10.35 6.28", "In 5.43 1.30 6.22", "In 10.48 4.01 6.21", "In 5.73 7.09 6.20", "In 6.87 10.21 6.18", "In 12.53 1.34 6.16", "In 2.05 0.86 6.13", "O 5.23 11.63 5.84", "O 0.28 2.02 5.82", "O -5.57 11.15 5.81", "O 1.95 11.64 5.74", "O 1.95 4.89 5.72", "O -3.89 8.28 5.70", "O 10.53 1.83 5.56", "O 7.50 8.25 5.54", "O 3.48 2.35 5.54", "O 5.41 4.98 5.37", "O 7.28 2.22 5.33", "O 8.73 5.21 5.31", "O -1.67 7.31 4.32", "O 0.00 10.19 4.32", "O 1.66 7.31 4.32", "O 11.00 4.18 4.20", "O 5.28 0.78 4.20", "O 5.20 7.44 4.20", "O -0.25 4.36 4.11", "O -3.26 10.43 4.11", "O 3.50 10.01 4.11", "O 1.88 0.64 3.80", "O 6.77 10.46 3.80", "O 12.83 1.31 3.80"]}, "run_times": ["r²SCAN+rVV10 relaxation of the starting surface in our DFT code, with other functionals' single points (126 atoms): 1,311 s on 16 vCPUs (AMD EPYC).", "r²SCAN+rVV10 relaxations of a gas in our DFT code, with other functionals' single points, 5 runs (2 to 4 atoms): 143 to 1,851 s each on 8 vCPUs (AMD EPYC, Intel Xeon).", "relaxations with the treatment undone, on the learned potential PET-MAD-S (1.6): 127 s on 16 vCPUs (Intel Xeon).", "HSE06 single points in our DFT code, from r²SCAN+rVV10's states, 2 runs (126 to 130 atoms): 50 to 73 s each on one H200.", "basin hopping on the learned potentials PET-MAD-XS and PET-MAD-S (1.6), 2 runs (130 atoms): 3,116 to 3,263 s each on 16 vCPUs (AMD EPYC).", "random changes to structures, with no calculation: 9 s on 4 vCPUs (AMD EPYC).", "relaxations with a learned potential, and not DFT (130 atoms): 20 s on one shared H100.", "r²SCAN+rVV10 relaxations of a coverage's candidates in our DFT code, with other functionals' single points (130 atoms): 8,076 s on 16 vCPUs (Intel Xeon).", "r²SCAN+rVV10 relaxations of the surfaces that products leave behind, in our DFT code, with other functionals' single points (126 atoms): 579 s on 16 vCPUs (AMD EPYC)."]}